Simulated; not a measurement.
{"formula": "CdSe", "space_group": "P6_3mc", "property": "effective masses", "method": {"name": "r²SCAN+rVV10 without spin–orbit coupling or phonons, as the bare bands' conductivity masses, averaged over each edge's carriers at 300 K", "program": "The DFT code and BoltzTraP2 26.3.1", "known_error": "In our tests against HSE06 with spin–orbit coupling, r²SCAN's mean masses were 8% off for the electrons of 12 semiconductors and 13% off for the holes of nine, which were mostly too light."}, "notes": ["A carrier's mass is the harmonic mean over directions.", "The distance to the next band is the least at one k-point, among the states within 0.1 eV of the edge.", "Spin–orbit coupling splits a degenerate valence top, and can make the holes' density-of-states mass lighter.", "The remaining notes are on the crystal's structure and ground state.", "A crystal with this formula and space group has been made, but this one began from another, predicted structure, and needn't have the same arrangement of atoms."], "caution": "The crystal's structure or ground state is in some doubt; see the notes after the results.", "structure": {"cell": {"a": 4.316, "c": 14.088}, "sites": [["Cd", "2a", 0, 0, 0], ["Cd", "2b", "1/3", "2/3", 0.2502], ["Se", "2a", 0, 0, 0.1876], ["Se", "2b", "1/3", "2/3", 0.4379]], "relaxed_in": "r²SCAN+rVV10", "starting_structure": "a calculated one from the Open Quantum Materials Database"}, "values": {"electron_mass_mₑ": 0.1, "electron_masses_by_direction_mₑ": {"in the ab plane": 0.11, "along c": 0.1}, "electron_density_of_states_mass_mₑ": 0.098, "effective_density_of_conduction_states_at_300_K_per_cm3": 7.7e+17, "conduction_bottom_at": "Γ", "distance_to_the_next_conduction_band_eV": 1.45, "hole_mass_mₑ": 1.1, "hole_masses_by_direction_mₑ": {"in the ab plane": 1.0, "along c": 1.2}, "hole_density_of_states_mass_mₑ": 1.8, "effective_density_of_valence_states_at_300_K_per_cm3": 5.9e+19, "valence_top_at": "Γ", "distance_to_the_next_valence_band_eV": 0.0}, "measured": ["Measured on CdSe (phase not stated): electron mass 0.13 m_e (300 K, zincblende and wurtzite not distinguished).", "Measured on CdSe (wurtzite, P63mc): electron mass 0.13 m_e (in the basal plane, exciton Zeeman spectra).", "Measured on CdSe (wurtzite, P63mc): electron mass 0.13 m_e (along c).", "Measured on CdSe (wurtzite, P63mc): electron mass 0.13 m_e (300 K).", "Measured on CdSe (phase not stated): electron mass 0.13 m_e (4 K).", "Measured on CdSe (wurtzite, P63mc): hole mass 0.63 m_e (density-of-states, valence band v1).", "Measured on CdSe (wurtzite, P63mc): hole mass 0.45 m_e (in the basal plane, A valence band).", "Measured on CdSe (wurtzite, P63mc): hole mass 1.1 m_e (along c, A valence band).", "Measured on CdSe (hexagonal (C6v), P63mc): hole mass 1.1 m_e (single crystal, along c, A band)."], "ground_state": {"method": "r²SCAN+rVV10", "program": "dft", "energy_above_hull_meV_per_atom": 0, "magnetic_order": "none"}, "notes_on_the_results": {"notes": ["Two bands meet at the valence top.", "The remaining notes are on the crystal's structure and ground state.", "At its size, the gap in r²SCAN+rVV10 is typically 20 to 40% too narrow, by our tests, and can be under half the real one."]}, "run_times": {"this_property": ["r²SCAN+rVV10 single point with band energies, 2 runs (8 atoms, 54 k-points): 23 s (bands at 28 k-points) and 23 s (bands at 50 k-points) on 4 vCPUs (AMD EPYC).", "r²SCAN+rVV10 single point with band energies, 4 runs (8 atoms, 54 k-points): from 9 s (bands at 84 k-points) to 24 s (bands at 97 k-points) on 16 vCPUs, summing to 79 s.", "BoltzTraP2, band interpolation and Boltzmann transport (8 atoms, 8 bands, 239 irreducible k-points): 14 s on 4 vCPUs (AMD EPYC).", "Together these used 25 vCPU-minutes."]}}